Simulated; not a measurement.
{"formula": "Cd0.733Sr0.267CN2", "space_group": "R-3m", "property": "random alloy", "of": {"alloy": "Cd1-xSrxCN2", "x": 0.267}, "method": {"name": "r²SCAN on a special quasirandom cell of 120 atoms, at 0 K and without the entropy of mixing; the gap is HSE06's without spin–orbit coupling, self-consistent on one k-point, plus what a dense mesh adds in the end members, and with degenerate band edges averaged", "program": "The DFT code, and icet 4.0 for the arrangement", "known_error": "In our tests on 150 semiconductors to which it gave 1 to 4 eV, HSE06 missed the measured gap by 0.3 eV on average, and was up to about 1 eV too narrow in ionic ones."}, "notes": ["The distances are means over each shared site's 6 nearest atoms."], "caution": "Some of these results are doubtful; see the notes after them.", "values": {"band_gap_eV": 3.8, "band_gap_with_spin_orbit_eV": 3.79, "gap_type": null, "bowing_at_this_x_eV": null, "end_members_gaps_in_this_structure_eV": {"CdCN2": 3.63, "SrCN2": 4.38}, "mixing_energy_meV_per_atom": 10.2, "interaction_parameter_eV_per_shared_site": 0.208, "formation_energy_eV_per_atom": -0.267, "density_g_per_cm3": 4.29, "volume_Å3_per_atom": 14.12, "volume_above_vegards_law_percent": -0.6, "mean_nearest_neighbour_distances_Å": {"Cd–N": 2.39, "Sr–N": 2.58}}, "structure": {"cell": {"a": 3.648, "c": 14.704}, "sites": [[{"Cd": 0.733, "Sr": 0.267}, "3a", 0, 0, 0], ["C", "3b", 0, 0, 0.5], ["N", "6c", 0, 0, 0.4168]], "relaxed_in": "r²SCAN", "starting_structure": "one between the relaxed CdCN2 and SrCN2, both begun in the structure of CdCN2, which is a measured one from the Crystallography Open Database"}, "ground_state": {"method": "r²SCAN", "program": "dft", "energy_above_hull_meV_per_atom": 10}, "notes_on_the_results": {"notes": ["The valence top has only 49% of its weight at Γ, unlike an end member's, so the gap counts as neither direct nor indirect. It may be narrower in a larger cell.", "The bowing has no value, since a band edge is unlike the end members'. Taken as they stand, the gaps would give 1.84 eV.", "That figure is of the gap at Γ, which is 3.70 eV in CdCN2 and 5.42 in SrCN2.", "The structure is the supercell's average, in CdCN2's symmetry, and the atoms lie up to 0.29 Å from its sites. A learned potential took the relaxation's first steps, and DFT finished it.", "The formation energy is relative to hcp Cd, fcc Sr (ferromagnetic in r²SCAN, unlike the real metal; the moments lower that metal by about 8 meV per Sr atom), graphite and N₂ molecules."]}, "run_times": {"this_property": ["r²SCAN single point, 2 runs (4 atoms): 4 s (864 k-points) and 5 s (196 k-points, spin-polarised) on 4 vCPUs.", "r²SCAN relaxation (4 atoms, 196 k-points, 5 steps): 5 s on 4 vCPUs (Intel Xeon 6975P-C).", "r²SCAN single point with band energies, 3 runs (4 atoms, 196 k-points): from 6 s (bands at 21 k-points) to 8 s (bands at 150 k-points) on 4 vCPUs (Intel Xeon), summing to 20 s.", "The learned potential PET-MAD, first guess at the structure, which DFT may not use (4 atoms): 13 s on 4 vCPUs (AMD EPYC).", "r²SCAN single point, 4 runs (4 atoms): from 7 s (196 k-points, spin-polarised) to 8 s (240 k-points) on 4 vCPUs (Intel Xeon), summing to 30 s.", "r²SCAN relaxation (4 atoms, 196 k-points, 6 steps): 11 s on 4 vCPUs (Intel Xeon).", "r²SCAN relaxation (120 atoms, 2×2×2 k-mesh, 5 steps): 2.2 min on 16 vCPUs (Intel Xeon).", "r²SCAN single point with band energies, 5 runs (4 atoms): from 5 s (196 k-points, bands at 15 k-points) to 8 s (196 k-points, bands at 99 k-points) on 4 vCPUs (Intel Xeon), summing to 29 s.", "r²SCAN single point with band energies (120 atoms, 1 k-point, bands at 13 k-points): 34 s on 16 vCPUs (AMD EPYC).", "The learned potential PET-MAD, relaxations of the shaken end members, with the choice of their supercell (120 atoms): 2.2 min on 4 vCPUs (AMD EPYC).", "HSE06 single point with band energies, 4 runs (4 atoms, bands at 5 k-points): from 5 s (196 k-points) to 16 s (30 k-points) on 16 vCPUs, summing to 34 s.", "icet and the learned potential PET-MAD, search for a special quasirandom structure, and its relaxation to start DFT from (120 atoms): 57 s on 4 vCPUs (AMD EPYC).", "r²SCAN+SOC single point with band energies, 2 runs (4 atoms, 30 k-points, bands at 5 k-points): 7 s each on 4 vCPUs (Intel Xeon).", "HSE06 single point with unfolded bands (120 atoms, 1 k-point, bands at 4 k-points): 17 min on 16 vCPUs (AMD EPYC).", "Together these used 5.7 vCPU-hours.", "Its runs, timed or not, include those on its pure end members."]}}